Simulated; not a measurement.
{"formula": "Na2Cd3O4", "space_group": "C2/m", "property": "orbital make-up of the electronic states", "method": {"name": "r²SCAN, with Löwdin's projections of the states", "program": "our DFT code", "known_error": "In our tests on 61 crystals, our DFT code and VASP agreed within 0.05 eV on a centre and 1 point on a share nine times in ten, but another choice of orbitals often changes a share by 10 to 60% of itself, and typically moves a centre by 0.1 eV, or by 0.3 for an early metal's d and 0.7 for a metal's p."}, "notes": ["Our DFT code projects the states on free atoms' orbitals, made orthogonal by Löwdin's method, and our own script averages over energy, so counts and shares are approximate.", "A shell's centre is the mean energy of the middle 80% of its filled states, over all its element's atoms, and its marks are the means around their 10% and 90% points. Its count includes its share of the bonds, so a formally empty shell has one too.", "What a shell has below the lowest energy that is counted, as in the 2s bands of N, O and F, is left out, so its count can be short.", "In our tests against measurement (in arXiv:1505.05245 and arXiv:2007.11150), r²SCAN put the d states of Zn and Cd 1.6 to 3.2 eV too high.", "Energies are from the valence-band top, and states are counted down to −12 eV, or −17 for Cd 4d. A shell may have gaps between its marks, so its centre is a mean and needn't be a level. Weight in a distant band can pull a mark far out, and the centre too.", "The shares of the highest filled and the lowest empty state are means over any states that are degenerate with them. Those within 0.3 eV can differ, since a flatter band nearby can outweigh that state.", "The remaining notes are on the crystal's structure and ground state.", "The gap of an oxide of Zn, Cd, In or tetravalent Sn in r²SCAN is often half the real one."], "caution": "Some of these results are doubtful; see the notes after them.", "values": {"filled_shells": {"Cd 4d": {"electrons_per_atom": 9.9, "centre_eV": -6.97, "lower_mark_eV": -7.4, "upper_mark_eV": -5.8}, "O 2p": {"electrons_per_atom": 5.3, "centre_eV": -1.93, "lower_mark_eV": -4.7, "upper_mark_eV": -0.5}}, "shares_within_0.3_eV_of_the_valence_band_top_percent": {"O 2p": 87, "Cd 4d": 11, "the rest": 2}, "shares_within_0.3_eV_of_the_conduction_band_bottom_percent": {"O 2p": 17, "Cd 4d": 2, "the rest": 82}, "shares_of_the_highest_filled_state_percent": {"O 2p": 87, "Cd 4d": 12, "the rest": 1}, "shares_of_the_lowest_empty_state_percent": {"O 2p": 11, "Cd 4d": 2, "the rest": 88}}, "structure": {"cell": {"a": 11.142, "b": 3.317, "c": 8.317, "beta": 122.06}, "sites": [["Na", "4i", 0.3741, 0, 0.6176], ["Cd", "2a", 0, 0, 0], ["Cd", "4i", 0.2008, 0, 0.8116], ["O", "4i", 0.2228, 0, 0.2934], ["O", "4i", 0.4086, 0, 0.1136]], "relaxed_in": "r²SCAN", "starting_structure": "a calculated one from the Alexandria database"}, "ground_state": {"method": "r²SCAN", "program": "our DFT code", "energy_above_hull_meV_per_atom": 22, "magnetic_order": "none"}, "notes_on_the_results": {"notes": ["The rest of the states lies in shells that aren't named, such as most elements' outer s, or in no orbital, as between the atoms. At the conduction-band bottom it is so large that the named shells are a poor description. Most metals' empty p shells aren't projected on, so their neighbours' counts and shares take in part of that weight."]}, "run_times": {"this_property": ["Our DFT code, r²SCAN single point with density of states (9 atoms, 10×10×10 k-mesh, 18×18×18 k-mesh for the density of states): 97 s on 16 vCPUs (Intel Xeon)."]}}